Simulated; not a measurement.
{"formula": "Tl2(C2H2O4)(C2O4)", "space_group": "P2_1/c", "property": "infrared spectrum", "method": {"name": "r²SCAN+rVV10, from the harmonic vibrations at Γ and the Born charges, with the response to a field in r²SCAN", "program": "dft", "known_error": "In our tests of r²SCAN on 200 measured infrared and Raman lines of 41 crystals, half of the frequencies were within 1.6% and nine in ten within 7%, soft ones worst, but no intensity was compared with a measurement."}, "notes": ["By symmetry, the optical modes are 24Ag + 24Bg, seen in Raman spectra alone; and 23Au + 22Bu, seen in infrared spectra alone.", "Only a few kinds of bond are examined in naming a mode's motion, so it may also stretch others.", "The lines are at their harmonic, transverse frequencies. Stability away from Γ wasn't calculated. Intensities are areas, averaged over directions and for a mole of the formula as it's written. A relative one has the largest as 100, and is null where symmetry forbids the line. Brackets give the direction of the field that is absorbed. Only the main shares of the kinetic energy are given.", "The values leave out spin–orbit coupling.", "The remaining notes are on the crystal's structure and ground state.", "The gap in r²SCAN+rVV10 is typically 20 to 30% too narrow, by our tests."], "caution": "Some of these results are doubtful; see the notes after them.", "structure": {"cell": {"a": 10.292, "b": 6.253, "c": 6.119, "beta": 94.35}, "sites": [["Tl", "4e", 0.1979, 0.0443, 0.4504], ["H", "4e", 0.2989, 0.571, 0.4359], ["C", "4e", 0.0567, 0.5493, 0.4406], ["C", "4e", 0.4907, 0.5881, 0.4114], ["O", "4e", 0.0306, 0.6816, 0.2915], ["O", "4e", 0.1697, 0.0157, 0.0063], ["O", "4e", 0.371, 0.65, 0.3614], ["O", "4e", 0.4173, 0.164, 0.1749]], "relaxed_in": "r²SCAN+rVV10", "starting_structure": "a calculated one from the Materials Project"}, "values": {"infrared_active_lines": 45, "strongest_line_cm-1": 2637, "its_intensity_km_per_mol": 6424, "total_intensity_km_per_mol": 18538, "highest_polar_longitudinal_frequency_cm-1": 2733, "lines": [{"frequency_cm-1": 34, "symmetry": "Bg", "relative_intensity": null, "raman_active": true, "kinetic_energy": "Tl 91%"}, {"frequency_cm-1": 35, "symmetry": "Au (∥ b)", "relative_intensity": 0, "raman_active": false, "kinetic_energy": "Tl 98%"}, {"frequency_cm-1": 38, "symmetry": "Ag", "relative_intensity": null, "raman_active": true, "kinetic_energy": "Tl 91%"}, {"frequency_cm-1": 40, "symmetry": "Bg", "relative_intensity": null, "raman_active": true, "kinetic_energy": "Tl 99%"}, {"frequency_cm-1": 42, "symmetry": "Ag", "relative_intensity": null, "raman_active": true, "kinetic_energy": "Tl 84%"}, {"frequency_cm-1": 48, "symmetry": "Au (∥ b)", "relative_intensity": 0, "raman_active": false, "kinetic_energy": "Tl 89%"}, {"frequency_cm-1": 48, "symmetry": "Bu (⊥ b)", "relative_intensity": 0, "raman_active": false, "kinetic_energy": "Tl 92%"}, {"frequency_cm-1": 55, "symmetry": "Ag", "relative_intensity": null, "raman_active": true, "kinetic_energy": "Tl 96%"}, {"frequency_cm-1": 56, "symmetry": "Bg", "relative_intensity": null, "raman_active": true, "kinetic_energy": "Tl 96%"}, {"frequency_cm-1": 64, "symmetry": "Bu (⊥ b)", "relative_intensity": 1, "raman_active": false, "kinetic_energy": "O 52%, Tl 28%, C 19%"}, {"frequency_cm-1": 73, "symmetry": "Bu (⊥ b)", "relative_intensity": 0, "raman_active": false, "kinetic_energy": "O 58%, Tl 21%, C 20%", "motion": "shifts C₂H₂O₄ groups"}, {"frequency_cm-1": 74, "symmetry": "Au (∥ b)", "relative_intensity": 0, "raman_active": false, "kinetic_energy": "O 56%, Tl 23%, C 20%", "motion": "shifts C₂H₂O₄ groups"}, {"frequency_cm-1": 76, "symmetry": "Au (∥ b)", "relative_intensity": 0, "raman_active": false, "kinetic_energy": "O 70%, C 25%", "motion": "shifts C₂H₂O₄ groups"}, {"frequency_cm-1": 80, "symmetry": "Ag", "relative_intensity": null, "raman_active": true, "kinetic_energy": "O 87%", "motion": "turns C₂H₂O₄ groups"}, {"frequency_cm-1": 89, "symmetry": "Ag", "relative_intensity": null, "raman_active": true, "kinetic_energy": "O 74%, Tl 19%", "motion": "turns C₂O₄ groups"}, {"frequency_cm-1": 98, "symmetry": "Au (∥ b)", "relative_intensity": 1, "raman_active": false, "kinetic_energy": "O 69%, C 22%", "motion": "shifts C₂O₄ groups"}, {"frequency_cm-1": 99, "symmetry": "Bu (⊥ b)", "relative_intensity": 1, "raman_active": false, "kinetic_energy": "O 66%, C 23%"}, {"frequency_cm-1": 109, "symmetry": "Bu (⊥ b)", "relative_intensity": 0, "raman_active": false, "kinetic_energy": "O 71%, C 25%", "motion": "shifts C₂H₂O₄ groups"}, {"frequency_cm-1": 112, "symmetry": "Bg", "relative_intensity": null, "raman_active": true, "kinetic_energy": "O 84%", "motion": "turns C₂O₄ groups"}, {"frequency_cm-1": 117, "symmetry": "Ag", "relative_intensity": null, "raman_active": true, "kinetic_energy": "O 88%"}, {"frequency_cm-1": 123, "symmetry": "Au (∥ b)", "relative_intensity": 0, "raman_active": false, "kinetic_energy": "O 69%, C 26%", "motion": "shifts C₂H₂O₄ groups"}, {"frequency_cm-1": 123, "symmetry": "Bg", "relative_intensity": null, "raman_active": true, "kinetic_energy": "O 89%", "motion": "turns C₂H₂O₄ groups"}, {"frequency_cm-1": 126, "symmetry": "Ag", "relative_intensity": null, "raman_active": true, "kinetic_energy": "O 95%", "motion": "turns C₂O₄ groups"}, {"frequency_cm-1": 128, "symmetry": "Bg", "relative_intensity": null, "raman_active": true, "kinetic_energy": "O 88%"}, {"frequency_cm-1": 141, "symmetry": "Bu (⊥ b)", "relative_intensity": 0, "raman_active": false, "kinetic_energy": "O 94%", "motion": "bends C₂H₂O₄ groups"}, {"frequency_cm-1": 152, "symmetry": "Au (∥ b)", "relative_intensity": 0, "raman_active": false, "kinetic_energy": "O 88%"}, {"frequency_cm-1": 155, "symmetry": "Bu (⊥ b)", "relative_intensity": 1, "raman_active": false, "kinetic_energy": "O 91%"}, {"frequency_cm-1": 157, "symmetry": "Ag", "relative_intensity": null, "raman_active": true, "kinetic_energy": "O 96%", "motion": "turns C₂O₄ groups"}, {"frequency_cm-1": 157, "symmetry": "Bg", "relative_intensity": null, "raman_active": true, "kinetic_energy": "O 95%", "motion": "turns C₂H₂O₄ groups"}, {"frequency_cm-1": 165, "symmetry": "Bu (⊥ b)", "relative_intensity": 4, "raman_active": false, "kinetic_energy": "O 77%, C 21%"}, {"frequency_cm-1": 171, "symmetry": "Au (∥ b)", "relative_intensity": 0, "raman_active": false, "kinetic_energy": "O 81%, C 16%", "motion": "shifts C₂O₄ groups"}, {"frequency_cm-1": 176, "symmetry": "Bu (⊥ b)", "relative_intensity": 0, "raman_active": false, "kinetic_energy": "O 73%, C 25%", "motion": "shifts C₂O₄ groups"}, {"frequency_cm-1": 177, "symmetry": "Au (∥ b)", "relative_intensity": 0, "raman_active": false, "kinetic_energy": "O 72%, C 25%"}, {"frequency_cm-1": 186, "symmetry": "Au (∥ b)", "relative_intensity": 0, "raman_active": false, "kinetic_energy": "O 96%"}, {"frequency_cm-1": 194, "symmetry": "Bg", "relative_intensity": null, "raman_active": true, "kinetic_energy": "O 96%", "motion": "turns C₂O₄ groups"}, {"frequency_cm-1": 219, "symmetry": "Bg", "relative_intensity": null, "raman_active": true, "kinetic_energy": "O 91%"}, {"frequency_cm-1": 226, "symmetry": "Ag", "relative_intensity": null, "raman_active": true, "kinetic_energy": "O 90%", "motion": "turns C₂H₂O₄ groups"}, {"frequency_cm-1": 294, "symmetry": "Bu (⊥ b)", "relative_intensity": 0, "raman_active": false, "kinetic_energy": "O 91%", "motion": "bends C₂H₂O₄ groups"}, {"frequency_cm-1": 299, "symmetry": "Au (∥ b)", "relative_intensity": 0, "raman_active": false, "kinetic_energy": "O 91%", "motion": "bends C₂H₂O₄ groups"}, {"frequency_cm-1": 401, "symmetry": "Au (∥ b)", "relative_intensity": 0, "raman_active": false, "kinetic_energy": "O 93%", "motion": "bends C₂O₄ groups"}, {"frequency_cm-1": 405, "symmetry": "Bu (⊥ b)", "relative_intensity": 1, "raman_active": false, "kinetic_energy": "O 94%", "motion": "bends C₂O₄ groups"}, {"frequency_cm-1": 433, "symmetry": "Ag", "relative_intensity": null, "raman_active": true, "kinetic_energy": "O 89%", "motion": "bends C₂H₂O₄ groups"}, {"frequency_cm-1": 439, "symmetry": "Bg", "relative_intensity": null, "raman_active": true, "kinetic_energy": "O 89%", "motion": "bends C₂H₂O₄ groups"}, {"frequency_cm-1": 469, "symmetry": "Bu (⊥ b)", "relative_intensity": 1, "raman_active": false, "kinetic_energy": "C 71%, O 29%", "motion": "bends C₂H₂O₄ groups"}, {"frequency_cm-1": 470, "symmetry": "Au (∥ b)", "relative_intensity": 1, "raman_active": false, "kinetic_energy": "C 71%, O 29%", "motion": "bends C₂H₂O₄ groups"}, {"frequency_cm-1": 496, "symmetry": "Ag", "relative_intensity": null, "raman_active": true, "kinetic_energy": "O 89%", "motion": "bends C₂O₄ groups"}, {"frequency_cm-1": 498, "symmetry": "Bg", "relative_intensity": null, "raman_active": true, "kinetic_energy": "O 89%", "motion": "bends C₂O₄ groups"}, {"frequency_cm-1": 519, "symmetry": "Bu (⊥ b)", "relative_intensity": 2, "raman_active": false, "kinetic_energy": "C 75%, O 25%", "motion": "bends C₂O₄ groups"}, {"frequency_cm-1": 523, "symmetry": "Au (∥ b)", "relative_intensity": 2, "raman_active": false, "kinetic_energy": "C 75%, O 25%", "motion": "bends C₂O₄ groups"}, {"frequency_cm-1": 563, "symmetry": "Bg", "relative_intensity": null, "raman_active": true, "kinetic_energy": "O 78%, C 16%", "motion": "bends C₂H₂O₄ groups"}, {"frequency_cm-1": 563, "symmetry": "Ag", "relative_intensity": null, "raman_active": true, "kinetic_energy": "O 79%, C 16%", "motion": "bends C₂H₂O₄ groups"}, {"frequency_cm-1": 606, "symmetry": "Bg", "relative_intensity": null, "raman_active": true, "kinetic_energy": "O 85%, C 15%", "motion": "bends C₂O₄ groups"}, {"frequency_cm-1": 613, "symmetry": "Ag", "relative_intensity": null, "raman_active": true, "kinetic_energy": "O 84%, C 16%", "motion": "bends C₂O₄ groups"}, {"frequency_cm-1": 721, "symmetry": "Bu (⊥ b)", "relative_intensity": 1, "raman_active": false, "kinetic_energy": "O 69%, C 27%", "motion": "bends C₂H₂O₄ groups"}, {"frequency_cm-1": 721, "symmetry": "Au (∥ b)", "relative_intensity": 0, "raman_active": false, "kinetic_energy": "O 68%, C 27%", "motion": "bends C₂H₂O₄ groups"}, {"frequency_cm-1": 759, "symmetry": "Bu (⊥ b)", "relative_intensity": 5, "raman_active": false, "kinetic_energy": "O 71%, C 27%", "motion": "bends C₂O₄ groups"}, {"frequency_cm-1": 759, "symmetry": "Au (∥ b)", "relative_intensity": 0, "raman_active": false, "kinetic_energy": "O 71%, C 28%", "motion": "bends C₂O₄ groups"}, {"frequency_cm-1": 817, "symmetry": "Ag", "relative_intensity": null, "raman_active": true, "kinetic_energy": "C 88%", "motion": "bends C₂H₂O₄ groups"}, {"frequency_cm-1": 821, "symmetry": "Bg", "relative_intensity": null, "raman_active": true, "kinetic_energy": "C 87%", "motion": "bends C₂H₂O₄ groups"}, {"frequency_cm-1": 857, "symmetry": "Bg", "relative_intensity": null, "raman_active": true, "kinetic_energy": "C 88%", "motion": "bends C₂O₄ groups"}, {"frequency_cm-1": 860, "symmetry": "Ag", "relative_intensity": null, "raman_active": true, "kinetic_energy": "O 50%, C 48%"}, {"frequency_cm-1": 863, "symmetry": "Ag", "relative_intensity": null, "raman_active": true, "kinetic_energy": "C 67%, O 32%", "motion": "bends C₂O₄ groups"}, {"frequency_cm-1": 864, "symmetry": "Bg", "relative_intensity": null, "raman_active": true, "kinetic_energy": "O 72%, C 26%", "motion": "stretches C–C"}, {"frequency_cm-1": 891, "symmetry": "Ag", "relative_intensity": null, "raman_active": true, "kinetic_energy": "O 73%, C 27%", "motion": "stretches C–C"}, {"frequency_cm-1": 893, "symmetry": "Bg", "relative_intensity": null, "raman_active": true, "kinetic_energy": "O 72%, C 27%", "motion": "stretches C–C"}, {"frequency_cm-1": 1048, "symmetry": "Au (∥ b)", "relative_intensity": 3, "raman_active": false, "kinetic_energy": "H 96%", "motion": "bends C₂H₂O₄ groups"}, {"frequency_cm-1": 1051, "symmetry": "Bu (⊥ b)", "relative_intensity": 7, "raman_active": false, "kinetic_energy": "H 96%", "motion": "bends C₂H₂O₄ groups"}, {"frequency_cm-1": 1054, "symmetry": "Bg", "relative_intensity": null, "raman_active": true, "kinetic_energy": "H 95%", "motion": "bends C₂H₂O₄ groups"}, {"frequency_cm-1": 1057, "symmetry": "Ag", "relative_intensity": null, "raman_active": true, "kinetic_energy": "H 96%", "motion": "bends C₂H₂O₄ groups"}, {"frequency_cm-1": 1208, "symmetry": "Au (∥ b)", "relative_intensity": 1, "raman_active": false, "kinetic_energy": "H 75%, O 17%", "motion": "bends C₂H₂O₄ groups"}, {"frequency_cm-1": 1209, "symmetry": "Bu (⊥ b)", "relative_intensity": 60, "raman_active": false, "kinetic_energy": "H 72%, O 19%", "motion": "bends C₂H₂O₄ groups"}, {"frequency_cm-1": 1240, "symmetry": "Bg", "relative_intensity": null, "raman_active": true, "kinetic_energy": "H 82%", "motion": "bends C₂H₂O₄ groups"}, {"frequency_cm-1": 1254, "symmetry": "Au (∥ b)", "relative_intensity": 2, "raman_active": false, "kinetic_energy": "C 50%, O 49%", "motion": "stretches C–O"}, {"frequency_cm-1": 1270, "symmetry": "Bu (⊥ b)", "relative_intensity": 15, "raman_active": false, "kinetic_energy": "C 50%, O 48%", "motion": "stretches C–O"}, {"frequency_cm-1": 1280, "symmetry": "Ag", "relative_intensity": null, "raman_active": true, "kinetic_energy": "H 75%, C 15%", "motion": "bends C₂H₂O₄ groups"}, {"frequency_cm-1": 1346, "symmetry": "Au (∥ b)", "relative_intensity": 0, "raman_active": false, "kinetic_energy": "O 48%, C 40%", "motion": "stretches C–O symmetrically"}, {"frequency_cm-1": 1361, "symmetry": "Bu (⊥ b)", "relative_intensity": 4, "raman_active": false, "kinetic_energy": "O 47%, C 40%", "motion": "stretches C–O symmetrically"}, {"frequency_cm-1": 1386, "symmetry": "Bg", "relative_intensity": null, "raman_active": true, "kinetic_energy": "C 71%, O 27%", "motion": "stretches C–O"}, {"frequency_cm-1": 1413, "symmetry": "Ag", "relative_intensity": null, "raman_active": true, "kinetic_energy": "C 63%, O 27%", "motion": "stretches C–O"}, {"frequency_cm-1": 1446, "symmetry": "Bg", "relative_intensity": null, "raman_active": true, "kinetic_energy": "C 64%, O 33%", "motion": "stretches C–O symmetrically"}, {"frequency_cm-1": 1454, "symmetry": "Ag", "relative_intensity": null, "raman_active": true, "kinetic_energy": "C 63%, O 33%", "motion": "stretches C–O symmetrically"}, {"frequency_cm-1": 1596, "symmetry": "Au (∥ b)", "relative_intensity": 13, "raman_active": false, "kinetic_energy": "C 67%, O 30%", "motion": "stretches C–O antisymmetrically"}, {"frequency_cm-1": 1602, "symmetry": "Ag", "relative_intensity": null, "raman_active": true, "kinetic_energy": "C 73%, O 25%", "motion": "stretches C–O antisymmetrically"}, {"frequency_cm-1": 1605, "symmetry": "Bg", "relative_intensity": null, "raman_active": true, "kinetic_energy": "C 72%, O 25%", "motion": "stretches C–O antisymmetrically"}, {"frequency_cm-1": 1605, "symmetry": "Bu (⊥ b)", "relative_intensity": 24, "raman_active": false, "kinetic_energy": "C 65%, O 30%", "motion": "stretches C–O antisymmetrically"}, {"frequency_cm-1": 1721, "symmetry": "Au (∥ b)", "relative_intensity": 2, "raman_active": false, "kinetic_energy": "C 62%, O 34%", "motion": "stretches C–O"}, {"frequency_cm-1": 1738, "symmetry": "Ag", "relative_intensity": null, "raman_active": true, "kinetic_energy": "C 68%, O 30%", "motion": "stretches C–O"}, {"frequency_cm-1": 1741, "symmetry": "Bg", "relative_intensity": null, "raman_active": true, "kinetic_energy": "C 67%, O 30%", "motion": "stretches C–O"}, {"frequency_cm-1": 1769, "symmetry": "Bu (⊥ b)", "relative_intensity": 21, "raman_active": false, "kinetic_energy": "C 64%, O 34%", "motion": "stretches C–O"}, {"frequency_cm-1": 2632, "symmetry": "Au (∥ b)", "relative_intensity": 10, "raman_active": false, "kinetic_energy": "H 91%", "motion": "stretches O–H"}, {"frequency_cm-1": 2637, "symmetry": "Bu (⊥ b)", "relative_intensity": 100, "raman_active": false, "kinetic_energy": "H 91%", "motion": "stretches O–H"}, {"frequency_cm-1": 2655, "symmetry": "Bg", "relative_intensity": null, "raman_active": true, "kinetic_energy": "H 91%", "motion": "stretches O–H"}, {"frequency_cm-1": 2702, "symmetry": "Ag", "relative_intensity": null, "raman_active": true, "kinetic_energy": "H 92%", "motion": "stretches O–H"}]}, "ground_state": {"method": "r²SCAN+rVV10", "program": "dft", "energy_above_hull_meV_per_atom": 81, "magnetic_order": "none"}, "notes_on_the_results": {"notes": ["The Born charges, as means over directions and each element's atoms, are 1.85 for Tl, 1.00 for H, 1.68 for C and −1.55 for O. A line's dipole needn't follow from the mean Born charges, since their principal values run from 0.38 to 2.15 for H, from 0.51 to 3.27 for C and from −3.07 to −0.65 for O.", "A proton lies in a short hydrogen bond, which harmonic vibrations describe poorly."]}, "run_times": {"this_property": ["r²SCAN+rVV10 finite-difference Γ-point phonons with their ground state (32 atoms, 24 k-points): 7.3 min on 16 vCPUs (Intel Xeon).", "r²SCAN DFPT permittivity and Born charges with their ground state (32 atoms, 24 k-points, further k-points of its own for the field's response): 37 s on 16 vCPUs (Intel Xeon).", "Together these used 2.1 vCPU-hours."]}}